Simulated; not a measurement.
{"formula": "Ni2P", "space_group": "P-62m", "property": "relaxed structure and ground state", "method": {"name": "rVV10", "program": "VASP 6.6.1", "in_general": "The crystal is relaxed with density functional theory in VASP, a plane-wave PAW code, using rVV10, a nonlocal van der Waals functional, with spin. DFT starts from a learned potential's guess (PET-MAD or PET-OMat) where that lies near the starting structure, and from the starting structure too where the guess goes far. A few collinear magnetic orders are tried wherever a moment survives, and the relaxation keeps the starting symmetry unless such an order lowers it. All this is at 0 K, for perfectly ordered crystals, without zero-point energy, spin–orbit coupling or a Hubbard U. VASP gives the energies, forces and stresses, and our own optimiser moves the atoms and the cell, with the stress corrected for the finite cutoff."}, "values": {"volume_Å3_per_atom": 11.45, "density_g_per_cm3": 7.17, "formation_energy_eV_per_atom": -0.371, "band_gap_eV": 0.0, "magnetic_order": "none"}, "structure": {"cell": {"a": 5.916, "c": 3.399}, "sites": [["Ni", "3f", 0.3977, 0, 0], ["Ni", "3g", 0.7397, 0, 0.5], ["P", "1a", 0, 0, 0], ["P", "2d", "1/3", "2/3", 0.5]], "relaxed_in": "rVV10", "starting_structure": "a measured one from the Crystallography Open Database", "before_relaxation": {"space_group": "P-62m", "cell": {"a": 5.859, "c": 3.382}, "sites": [["Ni", "3f", 0.4043, 0, 0], ["Ni", "3g", 0.7425, 0, 0.5], ["P", "1a", 0, 0, 0], ["P", "2d", "1/3", "2/3", 0.5]]}}, "measured": ["Measured at an unlisted temperature: a = 5.859 Å and c = 3.382 Å (Arkiv foer Kemi 23, 335, 1965; COD 1537576). The relaxed volume is 2.5% larger. In the measured cell, the relaxed fractional coordinates put every atom within 0.04 Å of its measured place."], "notes_on_the_results": {"notes": ["Relaxed Ni₂P: space group P-62m, 9 atoms in the primitive cell, 11.45 Å³ per atom, 7.17 g/cm³", "Neighbours: Ni1 has 5 P (1 at 2.35 and 4 at 2.48 Å) and 6 Ni (2 at 2.64 and 4 at 2.68 Å). Ni2 has 4 P (2 at 2.22 and 2 at 2.29 Å) and 8 Ni (2 at 2.64, 2 at 2.67 and 4 at 2.68 Å) [NiP₄ tetrahedron, angles 96 to 115°]. P1 has 9 Ni (6 at 2.29 and 3 at 2.35 Å) [PNi₉ tricapped trigonal prism]. P2 has 9 Ni (3 at 2.22 and 6 at 2.48 Å) [PNi₉ tricapped trigonal prism].", "Formation energy: −0.371 eV per atom, from ferromagnetic fcc Ni (space group Fm-3m) and black P (space group Cmce; measured enthalpies usually start from red P or else from white P, which lies higher).", "Magnetism: no moments. No lower state came from starting with parallel or opposed spins.", "Band gap (rVV10): none, so it is a metal. The density of states at the Fermi level, averaged over about 0.1 eV, is 0.74 per eV per atom."]}, "run_times": {"this_calculation": ["VASP, rVV10 single point, 11 runs (9 atoms): from 47 s (324 k-points, light settings) to 3.1 min (243 k-points, spin-polarised, light settings) on 16 vCPUs, summing to 17 min.", "VASP, rVV10 single point, 2 runs (18 atoms, spin-polarised, light settings): 2.9 min (135 k-points) and 5.3 min (162 k-points) on 32 vCPUs.", "The learned potential PET-OMat, finite-difference Hessian to precondition DFT's relaxation, 2 runs (9 atoms): 8 to 10 s each on 4 vCPUs (AMD EPYC).", "VASP, rVV10 relaxation, 2 runs (9 atoms, 3 steps): 2.8 min (588 k-points) and 3.4 min (225 k-points) on 16 vCPUs (AMD EPYC).", "VASP, rVV10 single point with band energies (9 atoms, 588 k-points, bands at 120 k-points): 3.3 min on 16 vCPUs (AMD EPYC).", "Together these used 11 vCPU-hours."]}}